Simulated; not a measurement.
{"formula": "CoSn2", "space_group": "I4/mcm", "property": "dilute substitutional solute", "of": {"solute": "Al"}, "method": {"name": "r²SCAN supercell, relaxed in a fixed cell and corrected for its strain", "program": "dft", "known_error": "In pure non-magnetic metals, plain r²SCAN missed 22 measured heats of solution by 0.13 eV on average and up to 0.5, 32 changes of volume by 0.6 Å³ and up to 3.8, with transition metals' the worst, and 18 bindings with a vacancy by 0.07 eV and up to 0.2, and all three heats at saturation were 0.3 to 0.7 eV too high; no compound was checked; no magnet was checked in this functional."}, "notes": ["One atom of Al took the place of one of Sn or Co in an antiferromagnetic supercell of 48 atoms that repeats every 10.5 Å, and the atoms were relaxed in the fixed cell. Each of two unlike sites was calculated.", "The values leave out spin–orbit coupling.", "The remaining notes are on the crystal's structure and ground state.", "A real form can lie above another if it is made at high pressure or temperature. DFT can also misrank two forms, as r²SCAN puts rutile above anatase, and hcp Co above bcc.", "r²SCAN puts the magnetic metals Cr, Fe and Co too low in energy beside many of their compounds, so one that has been made can seem unstable, most of all where that element is among its competing phases. r²SCAN puts grey tin, the reference for Sn, about 0.1 eV per atom too far below white tin, the metal (against the real difference in Mehl et al., arXiv:2010.07168). So a metal's formation energy can be about 0.1 eV too high for each Sn atom, as our fit to measured intermetallics also finds, with a wide scatter. That changes its energy above the hull only where elemental Sn is a competing phase.", "r²SCAN can give a metal moments that are too large, or that the real one lacks, and can choose the wrong order."], "caution": "Some of these results are doubtful; see the notes after them.", "values": {"heat_of_solution_from_its_element_eV": null, "heat_of_solution_at_saturation_eV": null, "change_of_volume_Å3_per_solute_atom": null}, "structure": {"cell": {"a": 6.32, "c": 5.452}, "sites": [["Co", "4a", 0, 0, 0.25], ["Sn", "8h", 0.1671, 0.6671, 0]], "relaxed_in": "r²SCAN", "starting_structure": "a measured one from the Crystallography Open Database"}, "ground_state": {"method": "r²SCAN", "program": "dft", "energy_above_hull_meV_per_atom": 112, "magnetic_order": "antiferromagnetic"}, "notes_on_the_results": {"notes": ["With the Al on Co, a check fails. It changes the moments of atoms over 5.2 Å away by up to 0.8 μB, so the supercell has left the crystal's magnetic state. So the numbers below are only as calculated, and none counts as a value.", "Its heat of solution on Sn is −0.43 eV, counted from fcc Al (space group Fm-3m), so dissolving it gives off heat. By these energies the host lies above a mixture of other phases, and so can't grow in equilibrium. The conditions that those would set stand in for its growth, with a chemical potential, counted from the element at 0 K, of 0.00 eV for Sn. The heat would be 0.56 eV on Co. At saturation the heat on Sn is 0.64 eV, with chemical potentials, counted from the elements at 0 K, of −1.07 eV for Al and 0.00 eV for Sn, in equilibrium with elemental Co, elemental Sn and solid CoAl from the Materials Project. The higher the heat at saturation, the less dissolves. The host lies 112 meV per atom above its competing phases of other formulas, and is taken as level with them for the chemical potentials, which is a convention: setting them by the host and some of those phases could move a heat by many times that much.", "With the Al on Sn, relaxing moves the nearest atoms: 4 Co by 0.03 Å inwards; 3 Sn by 0.09 Å inwards on average. The Al ends 0.10 Å off the site, and as nearest neighbours has 4 Co at 2.67 Å and 3 Sn at 2.98 Å. By the cell's stress and the host's bulk modulus, each atom of Al would shrink the crystal by 6.6 Å³, or 36% of a mean atom's volume. For the fixed cell's strain, 0.01 eV has been taken off its energy there. The Al has next to no moment.", "No site between the atoms was calculated. Each cell was relaxed again after the Al had been pushed 0.3 Å off its place, so that no symmetry could hold it. That gained no more than 0.02 eV. A lower form may still have been missed. Zero-point motion and the entropy of vibrations are left out.", "The remaining notes are on the crystal's structure and ground state.", "Another structure of this formula, one built by analogy with a form of IrSn₂, in space group Fm-3m, lies 55 meV per atom below the crystal."]}, "run_times": {"this_property": ["Choice of a supercell: 3 s on 16 vCPUs (AMD EPYC).", "r²SCAN single point (12 atoms, 768 k-points, spin-polarised): 14 s on 16 vCPUs (AMD EPYC).", "r²SCAN single point, 4 runs (spin-polarised): from 18 s (12 atoms, 768 k-points) to 6.3 min (48 atoms, 192 k-points) on 16 vCPUs (AMD EPYC), summing to 12 min.", "r²SCAN relaxation in a fixed cell, 6 runs (48 atoms, 3×3×3 k-mesh, spin-polarised): from 91 s (4 steps) to 4.2 min (5 steps) on 16 vCPUs (AMD EPYC), summing to 17 min.", "Together these used 7.7 vCPU-hours.", "Its runs, timed or not, include those on the perfect crystal, but not any shared ones behind its elements' energies and its competing phases."]}}